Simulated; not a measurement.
{"formula": "Y3Al2Si2", "space_group": "Immm", "property": "relaxed structure and formation energy", "method": {"name": "r²SCAN", "program": "dft", "known_error": "On alloys and other crystals with few anions or none in our tests, it missed measured formation enthalpies by 0.05 eV per atom and volumes by 1.5% on average. Its competing phases and elements may have used any of our builds. Put on one zero, their energies agreed within 0.13 meV per atom in nine of ten, but about one magnetic run in fifty ended in another state."}, "notes": ["In our tests the cohesive energies of 22 transition metals missed by 0.4 eV per atom on average, and a compound carries its elements' errors in proportion.", "The states at the Fermi level are averaged over about 0.1 eV.", "A label such as Y1 counts that element's sites, in the structure's order.", "The formation energy is relative to hcp Y (ferromagnetic in r²SCAN, unlike the real metal; the moments lower that metal by about 40 meV per Y atom), fcc Al and diamond Si.", "Our list of phases has no other structure of this formula, so none was compared."], "values": {"formation_energy_eV_per_atom": -0.731, "energy_above_hull_meV_per_atom": 32, "cohesive_energy_eV_per_atom": 4.86, "band_gap_eV": 0.0, "states_at_fermi_level_per_eV_per_atom": 0.34, "unenhanced_sommerfeld_coefficient_mJ_per_K2_per_mol_of_atoms": 0.81, "density_g_per_cm3": 4.04, "volume_Å3_per_atom": 22.13, "magnetic_order": "antiferromagnetic", "kind_of_order_is_decided_in_this_method": true, "net_moment_μB_per_formula_unit": 0.0, "dimensions_of_bonding": 3, "is_polar": false, "nearest_neighbours_Å": {"Al–Si": 2.47, "Y–Si": 3.0, "Y–Al": 3.06}, "neighbours": {"Y1": "8 Al at 3.16 Å and 4 Si at 3.44 Å", "Y2": "5 Si (4 at 3.00 and 1 at 3.02 Å), 2 Al at 3.06 Å and 4 Y at 3.70 Å", "Al": "2 Si at 2.47 Å, 1 Al at 2.50 Å and 6 Y (2 at 3.06 and 4 at 3.16 Å)", "Si": "2 Al at 2.47 Å (107° apart) and 7 Y (4 at 3.00, 1 at 3.02 and 2 at 3.44 Å)"}, "shortest_distances_of_other_pairs_Å": {"Si–Si": 3.98}, "lowest_mixture_of_other_formulas": [{"formula": "YSi", "space_group": "Cmcm", "share_of_atoms": 0.571, "formation_energy_eV_per_atom": -0.9, "structure_is_from": "the Materials Project"}, {"formula": "YAl2", "space_group": "Fd-3m", "share_of_atoms": 0.429, "formation_energy_eV_per_atom": -0.581, "structure_is_from": "the Materials Project"}], "energy_above_that_mixture_meV_per_atom": 32}, "structure": {"cell": {"a": 3.979, "b": 4.241, "c": 18.361}, "sites": [["Y", "2a", 0, 0, 0], ["Y", "4j", 0.5, 0, 0.1879], ["Al", "4i", 0, 0, 0.432], ["Si", "4j", 0.5, 0, 0.3523]], "relaxed_in": "r²SCAN", "before_relaxation": {"source": "a guess, made by putting other elements into a structure that a learned potential had relaxed, and scaling its cell", "space_group": "Immm", "cell": {"a": 3.931, "b": 4.385, "c": 18.215}, "sites": [["Y", "2a", 0, 0, 0], ["Y", "4j", 0.5, 0, 0.1861], ["Al", "4i", 0, 0, 0.4337], ["Si", "4j", 0.5, 0, 0.3618]]}}, "notes_on_the_results": {"notes": ["DFT reaches this structure both by itself and after a learned potential has taken the relaxation's first steps. No distortion of lower symmetry was looked for, except any that an order of spins or orbitals brings, so the crystal may be unstable against one.", "The hull is built from a list of measured and predicted phases of these elements, in the same method. Most of those were relaxed by a learned potential and then loosely by DFT, which in a few left the potential's cell as it was. Unlike the crystal, the competing phases and elements weren't searched for opposed orders of spins that no one atom holds, which could lower some of them.", "Each spin is spread over several atoms or lies between them. The spin density's absolute value adds up to 0.91 μB per formula unit, and the moments within atomic spheres, without their signs, to 0.32. The state that counts as parallel spins has a net moment of 0.64 μB per formula unit. DFT often gives a metal weak moments that the real one lacks, so this one's may not be real."]}, "run_times": {"relaxation_and_ground_state": ["The learned potential PET-MAD, first guess at the structure, which DFT may not use (7 atoms): 7 s on 4 vCPUs (AMD EPYC).", "r²SCAN single point, 8 runs: from 7 s (7 atoms, 200 k-points, light settings) to 33 s (7 atoms, 200 k-points, spin-polarised, light settings) on 4 vCPUs (AMD EPYC), summing to 2.0 min.", "r²SCAN single point, 4 runs (spin-polarised): from 7 s (7 atoms, 640 k-points) to 32 s (14 atoms, 100 k-points, light settings) on 16 vCPUs (AMD EPYC), summing to 69 s.", "r²SCAN relaxation, 2 runs (7 atoms, 5 steps): 8 s (240 k-points) and 12 s (243 k-points, spin-polarised) on 16 vCPUs (AMD EPYC).", "r²SCAN relaxation (7 atoms, 100 k-points, spin-polarised, 5 steps): 10 s on 4 vCPUs (AMD EPYC).", "r²SCAN single point, 15 runs (spin-polarised): from 9 s (7 atoms, 100 k-points, light settings) to 3.1 min (14 atoms, 320 k-points) on 4 vCPUs (Intel Xeon), summing to 17 min.", "r²SCAN single point with band energies (14 atoms, 320 k-points, bands at 156 k-points, spin-polarised): 1.7 min on 4 vCPUs (Intel Xeon).", "Together these used 1.8 vCPU-hours."]}}